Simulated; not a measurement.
{"formula": "Sr2HoBiO6", "space_group": "P2_1/c", "property": "relaxed structure and formation energy", "method": {"name": "r²SCAN", "program": "our DFT code", "known_error": "On compounds of trivalent lanthanides with 4f in the core in our tests, it missed measured volumes by 1.5% and five formation enthalpies by 0.1 eV per atom on average. Its competing phases and elements may have used any of our builds. Put on one zero, their energies agreed within 0.13 meV per atom in nine of ten, but about one magnetic run in fifty ended in another state."}, "notes": ["A learned potential took the relaxation's first steps, and DFT finished it. No distortion of lower symmetry was looked for, except any that an order of spins or orbitals brings, so the crystal may be unstable against one.", "The values with spin–orbit coupling rest on a further run, with no atom moved. All the others leave it out. In our tests on four compounds of Pb, formation energies lay 0.12 eV per atom below measured enthalpies on average without the coupling, and 0.03 below with it.", "The hull is built from a list of measured and predicted phases of these elements, in the same method. Most of those were relaxed by a learned potential and then loosely by DFT, which in a few left the potential's cell as it was.", "A label such as O1 counts that element's sites, in the structure's order.", "Our list of phases has no other structure of this formula, so none was compared.", "The relaxed crystal is itself among the listed phases, one from the Materials Project.", "Ho is calculated as trivalent, with its 4f electrons held in the core, so their moment and levels are left out. Its PAW file is pslibrary's, regenerated with an added f projector that was set by agreement with VASP.", "Holding 4f in the core leaves false steps in formation energy from one lanthanide to the next. In our tests against measurement, and relative to La₂O₃, the sesquioxides in plain r²SCAN are bound too weakly by 0.4 eV for each Pr, 0.25 for Nd and 0.1 for Sm, and too strongly by up to 0.1 for Tb to Er and 0.2 for Tm. Gd's and Lu's, with 4f in the valence, are 0.15 and 0.2 too weak on that scale. The steps are smaller in alloys. The energy above the hull mostly cancels these steps. A frozen 4f shell overstates the lanthanides' contraction. In our r²SCAN tests against measured cells, insulators' volumes were typically 2% too large with Pr or Nd and 1 to 2% too small with Dy to Tm, against 0.5% too large with Y, La or Lu.", "The gap in r²SCAN is usually too narrow, but the 4f levels that are left out, above all Pr's and Tb's, can really lie inside a wide gap, and make the real one narrower still.", "Its values with spin–orbit coupling are our DFT code's without it, plus the changes that VASP finds in r²SCAN, since our DFT code can't add it with our PAW files that hold 4f electrons in the core."], "values": {"formation_energy_eV_per_atom": -2.691, "energy_above_hull_meV_per_atom": 0, "band_gap_eV": 2.77, "gap_is_direct": false, "least_direct_gap_eV": 2.96, "density_g_per_cm3": 7.27, "volume_Å3_per_atom": 14.74, "magnetic_order_without_4f_moments": "none", "formation_energy_with_spin_orbit_eV_per_atom": -2.65, "band_gap_with_spin_orbit_eV": 2.78, "least_direct_gap_with_spin_orbit_eV": 2.98, "dimensions_of_bonding": 3, "is_polar": false, "nearest_neighbours_Å": {"Bi–O": 2.1, "Ho–O": 2.22, "Sr–O": 2.52}, "neighbours": {"Sr": "8 O at 2.52 to 2.97 Å [2 more O at 3.43 to 3.47 Å]", "Ho": "6 O (2 at 2.22 and 4 at 2.23 Å) [HoO₆ octahedron]", "Bi": "6 O (4 at 2.10 and 2 at 2.11 Å) [BiO₆ octahedron]", "O1": "1 Bi at 2.10 Å, 1 Ho at 2.22 Å and 3 Sr (1 at 2.54, 1 at 2.81 and 1 at 2.97 Å)", "O2": "1 Bi at 2.11 Å, 1 Ho at 2.23 Å and 3 Sr (1 at 2.54, 1 at 2.81 and 1 at 2.97 Å)", "O3": "1 Bi at 2.10 Å, 1 Ho at 2.23 Å and 2 Sr at 2.52 and 2.63 Å"}, "shortest_distances_of_other_pairs_Å": {"Sr–Bi": 3.45, "Sr–Ho": 3.45}, "lowest_mixture_of_other_formulas": [{"formula": "Sr4Bi2O9", "space_group": "P2_1/c", "share_of_atoms": 0.75, "formation_energy_eV_per_atom": -2.206, "structure_is_by_analogy": true}, {"formula": "Ho2O3", "space_group": "Ia-3", "share_of_atoms": 0.25, "formation_energy_eV_per_atom": -3.946, "structure_is_from": "the Materials Project"}], "energy_above_that_mixture_meV_per_atom": -50}, "structure": {"cell": {"a": 5.882, "b": 5.989, "c": 10.242, "beta": 125.17}, "sites": [["Sr", "4e", 0.2395, 0.042, 0.75], ["Ho", "2a", 0, 0, 0], ["Bi", "2d", 0.5, 0, 0.5], ["O", "4e", 0.1682, 0.2014, 0.4538], ["O", "4e", 0.2533, 0.7147, 0.4516], ["O", "4e", 0.3468, 0.0297, 0.2576]], "relaxed_in": "r²SCAN", "before_relaxation": {"source": "a calculated one from the Materials Project", "space_group": "P2_1/c", "cell": {"a": 5.927, "b": 6.102, "c": 10.338, "beta": 124.96}, "sites": [["Sr", "4e", 0.2348, 0.0478, 0.7477], ["Ho", "2a", 0, 0, 0], ["Bi", "2d", 0.5, 0, 0.5], ["O", "4e", 0.162, 0.1999, 0.4535], ["O", "4e", 0.2483, 0.7128, 0.4463], ["O", "4e", 0.3512, 0.0378, 0.2563]]}}, "notes_on_the_results": {"notes": ["Through its 8 O, Sr shares faces with 1 Ho and 1 Bi, edges with 4 Sr, 2 Ho and 2 Bi, and corners with 6 Sr, 1 Ho and 1 Bi. Through its 6 O, Ho shares faces with 2 Sr, edges with 4 Sr, and corners with 2 Sr and 6 Bi. Through its 6 O, Bi shares faces with 2 Sr, edges with 4 Sr, and corners with 2 Sr and 6 Ho.", "The formation energy is relative to fcc Sr (ferromagnetic in r²SCAN, unlike the real metal; the moments lower that metal by about 8 meV per Sr atom), hcp Ho (taken without spin, though weak 5d moments would lower that metal by about 20 meV per atom in r²SCAN with 4f frozen), rhombohedral Bi and O₂ molecules.", "No moments survive from a start with parallel spins.", "The band gap is indirect, from the zone-boundary point k = (0.5, 0, −1) to Γ. The least direct gap lies at the zone-boundary point k = (0.5, 0.5, −0.5). Here k is in the reciprocal axes of the conventional cell.", "In VASP's r²SCAN, the gap with spin–orbit coupling is 2.77 eV, against 2.76 eV without it."]}, "run_times": {"relaxation_and_ground_state": ["The learned potential PET-OMat, first guess at the structure, which DFT may not use (20 atoms): 12 s on 4 vCPUs (AMD EPYC).", "Our DFT code, r²SCAN single point (20 atoms, 36 k-points, spin-polarised): 23 s on 4 vCPUs (Intel Xeon).", "Our DFT code, r²SCAN single point (20 atoms, 140 k-points): 10 s on 16 vCPUs (Intel Xeon).", "Our DFT code, r²SCAN relaxation (20 atoms, 36 k-points, 5 steps): 11 s on 16 vCPUs (Intel Xeon).", "Our DFT code, r²SCAN single point with band energies, 2 runs (20 atoms, 36 k-points): 15 s (bands at 97 k-points) and 16 s (bands at 49 k-points) on 16 vCPUs (Intel Xeon)."]}}